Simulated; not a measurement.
{"formula": "Eu2Mg17", "space_group": "P6_3/mmc", "property": "magnetic ground state among collinear orders", "method": {"name": "r²SCAN", "program": "dft", "known_error": "On compounds whose moments are Eu's in our tests, it told rightly whether a magnet has a net moment or is an antiferromagnet in 40 of 65, gave a net moment to 25 of the 51 antiferromagnets, and gave moments to all 6 that have no magnetic order. Its competing phases and elements may have used any of our builds. Put on one zero, their energies agreed within 0.13 meV per atom in nine of ten, but about one magnetic run in fifty ended in another state."}, "notes": ["The moments are spins alone, and a site's is that within a sphere whose radius is about 0.4 of its atom's shortest bond.", "A label such as Eu1 counts that element's sites, in the structure's order.", "The polarisation is averaged over about 0.1 eV.", "Eu's filled 4f levels lie too high, and can add states of one spin at the Fermi level, so the polarisation may be far too large.", "r²SCAN puts Eu's filled 4f levels too high, which narrows the gap of a compound of divalent Eu or closes it, and its volume can be 5% too small.", "r²SCAN can choose the wrong magnetic order in a metal."], "caution": "Some of these results are doubtful; see the notes after them.", "structure": {"cell": {"a": 10.393, "c": 10.21}, "sites": [["Eu", "2b", 0, 0, 0.25], ["Eu", "2c", "1/3", "2/3", 0.25], ["Mg", "4f", "1/3", "2/3", 0.6012], ["Mg", "6g", 0.5, 0, 0], ["Mg", "12j", 0.3651, 0.0364, 0.25], ["Mg", "12k", 0.1648, 0.3296, 0.0211]], "relaxed_in": "r²SCAN", "starting_structure": "a calculated one from the Open Quantum Materials Database"}, "values": {"magnetic_order": "ferrimagnetic", "kind_of_order_is_decided_in_this_method": true, "net_moment_μB_per_formula_unit": 0.24, "magnetisation_T": 0.006, "site_moments_μB": {"Eu1": 7.04, "Eu2": -6.98}, "spin_polarisation_at_fermi_level_percent": 9, "list_of_orders": [{"order": "the ground state's order (spins opposed in none of the Eu1–Eu1 pairs at 5.11 Å and all of the Eu1–Eu2 pairs at 6.00 Å)", "energy_meV_per_magnetic_atom": -28}, {"order": "spins opposed in none of the Eu1–Eu1 pairs at 5.11 Å and half of the Eu1–Eu2 pairs at 6.00 Å", "energy_meV_per_magnetic_atom": -21}, {"order": "spins opposed in none of the Eu1–Eu1 pairs at 5.11 Å and 2/3 of the Eu1–Eu2 pairs at 6.00 Å", "energy_meV_per_magnetic_atom": -15.3}, {"order": "spins opposed in all of the Eu1–Eu1 pairs at 5.11 Å and none of the Eu1–Eu2 pairs at 6.00 Å", "energy_meV_per_magnetic_atom": -12.9}, {"order": "parallel spins", "energy_meV_per_magnetic_atom": 0}]}, "ground_state": {"method": "r²SCAN", "program": "dft", "energy_above_hull_meV_per_atom": 0}, "notes_on_the_results": {"notes": ["By their coarse meshes of k-points, the list's energies can be several meV off.", "Its opposed Eu moments are equal, as in an antiferromagnet, and it counts as ferrimagnetic only because no symmetry relates their sites. Spins are parallel out to 5.11 Å, and opposed in all of the Eu1–Eu2 pairs at 6.00 Å and in all at 7.88 Å.", "This is the lowest state found from 14 collinear starts. The list's distances and energies, per Eu, are from rougher runs with fewer k-points, on the structure relaxed from parallel spins. With the full k-points, and relaxed only where that promised a gain, this state lies 26 meV per Eu below parallel spins. Relaxing this order promised next to no gain, so its structure is the one to which the parallel start relaxed. The list leaves out further states, from −14.3 up."]}}